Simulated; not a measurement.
{"formula": "LaTaB4", "space_group": "P6/mmm", "property": "optical response and colour of a metal", "method": {"name": "r²SCAN", "program": "dft", "known_error": "In our tests on 21 metals, its reflectance near 633 nm missed the measured one by 4 percentage points in the median, but by 19 to 28 in copper, TiN and AuAl₂, and in an earlier test by 38 in VN."}, "notes": ["The spectrum is that of independent particles, without local fields or spin–orbit coupling. The free electrons' damping isn't calculated, but taken as 0.1 eV. The transitions between bands are smeared by 0.1 eV, and their lifetimes, which would smooth peaks and dips, are left out.", "A reflectance is a flat surface's at normal incidence, and the colour is that of its mirror reflection in daylight. They and ε are means over polarisations. The film is free-standing and has that mean ε, and the sunlight is AM1.5G. The sphere is far smaller than the wavelength, and a value for a range is a mean over photon energy.", "r²SCAN misplaces the f levels of La, so the transitions from or to them are unreliable.", "The lowest plasmon is taken as the first energy at which ε₁ rises through zero with an ε₂ under 2, or under 5 if that zero is sharp. The strongest peak of energy loss can lie far higher. Over 8 eV ε₁ often grazes zero, so the plasmon can be many eV wide, and another zero could have counted. Its energy hasn't been tested against measurement."], "structure": {"cell": {"a": 3.14, "c": 7.826}, "sites": [["La", "1a", 0, 0, 0], ["Ta", "1b", 0, 0, 0.5], ["B", "4h", "1/3", "2/3", 0.2898]], "relaxed_in": "r²SCAN", "starting_structure": "a calculated one from the Open Quantum Materials Database"}, "values": {"unscreened_plasma_energy_of_free_electrons_eV": 4.41, "least_unscreened_plasma_energy_over_polarisations_eV": 3.38, "polarisation_of_plasmon_and_onset": "across c", "lowest_plasmon_eV": 22.61, "interband_onset_eV": null, "reflectance_percent": {"450 nm": 56, "550 nm": 53, "633 nm": 54, "650 nm": 55}, "permittivity_at_633_nm": {"ε1": 1.6, "ε2": 23}, "interband_ε2": {"0.5 eV": 33, "0.75 eV": 33, "1 eV": 34, "1.25 eV": 33, "1.5 eV": 28, "2 eV": 22, "3 eV": 15, "5 eV": 11}, "colour_CIELAB": {"L*": 78, "a*": 2, "b*": -2, "C*": 3}, "sunlight_absorbed_by_an_opaque_piece_percent": 44, "daylight_through_a_10_nm_film_percent": 21, "width_of_hyperbolic_range_eV": 0.0, "absorption_of_a_small_sphere_in_water_um2_per_um3": {"400 to 700 nm": 12, "700 to 1350 nm": 4.3}, "mean_interband_ε2_from_800_to_2500_nm": 32}, "ground_state": {"method": "r²SCAN", "program": "dft", "energy_above_hull_meV_per_atom": 52, "magnetic_order": "none"}, "notes_on_the_results": {"notes": ["The free electrons' plasma energy is 4.41 eV (4.8 across c and 3.4 along c). The plasmon is given for light polarised across c, where the crystal conducts best. That polarisation's ε₁ first rises through zero at 0.82 eV, but with an ε₂ of 44 that is too damped to count as a plasmon. The lowest zero that is sharp, or has little loss, is the plasmon at 22.61 eV.", "Up to 8 eV, the mean ε₂ of the transitions between bands has local peaks of 35 at 1.1 eV, 14 at 4.2 eV and 11 at 7.1 eV. For light polarised across c, the ε₂ of the transitions between bands is already over 1 at 0.3 eV, the lowest energy that is looked at, so no onset is given. A clear window, in which it stays under 1 just above the plasmon, is looked for only where the plasmon lies under 5 eV.", "At 633 nm, by axis, ε is −1.2 + 27i across c and 7.3 + 15i along c. Depending on the polarisation, it reflects 59% across c and 44% along c, a contrast of 15 points.", "Between 0.5 and 5 eV, a small sphere of it in water absorbs with its most prominent peak at 3.47 eV, where its cross-section for each volume is 34 μm² per μm³ and ε is −1.7 + 9.2i for the polarisation that absorbs most. By 5 eV that cross-section has risen further, to 43. The sphere's plasmon needs ε₁ near −3.5 and a small ε₂.", "From 1.30 eV to 3.59 eV, ε₁ is negative for one polarisation and positive for another, and that is the widest of several such stretches. But to count as hyperbolic it has to be larger in size than ε₂ in both, and no such range is 0.05 eV wide. Within that stretch it comes nearest at 2.83 eV, where ε is −6.9 + 18i across c and 6.4 + 17i along c."]}, "run_times": {"this_property": ["r²SCAN single point with independent-particle optics (6 atoms, 1,176 k-points, 59 bands, k·p interpolation between the k-points): 48 s on 4 vCPUs (AMD EPYC)."]}}